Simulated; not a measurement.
{"formula": "Mn3Cr2Te8", "space_group": "P-3m1", "property": "plasma frequency and Fermi velocity", "method": {"name": "r²SCAN+rVV10", "program": "The DFT code and BoltzTraP2 26.3.1", "known_error": "In our tests on 28 metals, its plasma frequencies missed the measured ones by 13% in the median and were mostly too high, most of all in the magnets Fe and FeSn, at 1.7 and 2.6 times the measured."}, "notes": ["BoltzTraP2 interpolated the bands from 596 irreducible k-points. The sums over the Fermi surface are at 300 K, without spin–orbit coupling. The plasma frequency is Drude's, unscreened. All electrons are taken to have one mean free path λ, which isn't calculated. Correlations that make electrons heavier are left out.", "These are the figures of the magnetic order that is given, and can change much with that order.", "The remaining notes are on the crystal's structure and ground state.", "r²SCAN+rVV10 can give a metal moments that are too large, or that the real one lacks, and can choose the wrong order."], "values": {"plasma_frequency_eV": 2.33, "rms_fermi_velocity_1e5_m_per_s": 3.66, "resistivity_times_mean_free_path_1e-16_ohm_m2": 36.1, "lowest_plasma_frequency_eV": 1.94, "highest_plasma_frequency_eV": 2.5, "resistivity_times_mean_free_path_along_best_axis_1e-16_ohm_m2": 31.2, "resistivity_times_mean_free_path_along_worst_axis_1e-16_ohm_m2": 52.4, "spin_polarisation_of_current_percent": 74}, "structure": {"cell": {"a": 7.948, "c": 6.199}, "sites": [["Mn", "3e", 0.5, 0, 0], ["Cr", "1a", 0, 0, 0], ["Cr", "1b", 0, 0, 0.5], ["Te", "2d", "1/3", "2/3", 0.2356], ["Te", "6i", 0.1654, 0.8346, 0.7499]], "relaxed_in": "r²SCAN+rVV10", "starting_structure": "a calculated one, made by putting other elements into a structure from the Materials Project or the Crystallography Open Database and relaxing it with the learned potential PET-OMat"}, "ground_state": {"method": "r²SCAN+rVV10", "program": "dft", "energy_above_hull_meV_per_atom": 10, "magnetic_order": "ferromagnetic"}, "notes_on_the_results": {"notes": ["The plasma frequency is 2.50 eV in the ab plane and 1.94 along c, with a root mean square of 2.33.", "The resistivity times λ is 31.2 × 10⁻¹⁶ Ω m² in the ab plane and 52.4 along c, with a harmonic mean of 36.1.", "The mean plasma frequency is 2.17 eV for the majority spin and 0.84 eV for the minority spin, which add in squares. In these sums the two spins have 0.38 and 0.03 states per eV and atom, with root-mean-square velocities of 3.53 and 5.25 × 10⁵ m/s. With one relaxation time, the current's spin polarisation is 74%, in favour of the majority spin."]}, "run_times": {"this_property": ["r²SCAN+rVV10 single point with band energies, 8 runs (13 atoms, 384 k-points, spin-polarised): from 23 s (bands at 31 k-points) to 68 s (bands at 320 k-points) on 16 vCPUs (AMD EPYC), summing to 6.5 min.", "BoltzTraP2, band interpolation and Boltzmann transport, 4 runs (13 atoms): from 4 s (10 bands, 31 irreducible k-points) to 6 s (11 bands, 596 irreducible k-points) on 4 vCPUs (AMD EPYC), summing to 19 s.", "Together these used 1.8 vCPU-hours."]}}